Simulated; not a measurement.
{"material": "amorphous Hf₀.₈La₀.₂O₁.₉ on In₂AsP", "family": "amorphous insulators on silicon, germanium and other cubic channels", "design": {"channel": "In2AsP", "host": "Hf", "guest": "La", "share": 0.2, "nitrogen": 0}, "what": "band alignment of amorphous Hf₀.₈La₀.₂O₁.₉ and In₂AsP(001), as the mean of 10 stacks", "method": "A stack is periodic, with two abrupt interfaces on In₂AsP(001), and has no native oxide, interlayer, hydrogen or fixed charge. Both of the channel's faces end in In. The insulator has just enough extra anions to take the electrons of the faces' cut bonds. The channel is an unstrained, ordered cell of eight atoms, and not a random alloy. The insulator was melted and quenched between the faces by the learned potential PET-MAD, with every mass set to 25 u, under restraints that keep the channel whole, its back bonds free of anions, the anions apart and the film unpolarised. Then r²SCAN relaxed it for up to about eight steps at one k-point, with the channel's inner planes held, and lined up the two sides by the potentials at their atoms. The insulator's edges are medians over 6 cells of the glass alone, which PET-MAD quenched and r²SCAN relaxed. They are from PBE0 with 1/ε∞ of exact exchange, in one snapshot of PET-MAD's zero-point and 300 K vibrations. The channel's edges are HSE06's at r²SCAN's lattice, with the valence edge raised as spin–orbit coupling raises r²SCAN's. The code is our DFT code, but for the channel's lattice and spin–orbit shift and the glass's ε∞, which are VASP's. The optical permittivity is from r²SCAN in VASP.", "check_against_measurements": {"summary": "This method failed its check, against internal photoemission from one group on 12 channels and photoemission from seven groups on silicon. Between channels, a change in the insulator's conduction edge over the channel's valence edge was 0.68 eV off (root mean square), where 0.5 was allowed and predicting no change gives 0.70. A change of insulator was 0.69 eV off for electrons, against 0.64, and 0.87 for holes, against 0.92. Without silica, both were about twice as far off as predicting no change. Against internal photoemission, the conduction edges of insulators other than silica lay 0.5 eV too low on silicon, on average, and 0.5 eV too high on germanium. Barriers for holes were 0.7 eV too high on average, and Al₂O₃'s and HfO₂'s on silicon 0.9 to 2.3 eV too high. Nine of the alloy channels weren't compared, SiGe among them. The channel's gap, which the barrier for electrons subtracts, is unchecked, as are the density, the permittivity and the bonds.", "properties": {}}, "caveats": ["The potential feels no long-range field, and it sets where the ions near the interface end up, and so the interface's dipole. Melting eight pairs again in r²SCAN moved their mean barriers by up to 0.7 eV, and the standard errors leave that out.", "A stack has a gap if r²SCAN gives it over 0.3 eV at its one k-point. The others are averaged in, and the mean is unsound if they are the majority.", "By our own rule, a cell is partly crystallised if its cations' strongest Bragg peak is over half a perfect crystal's. Glassy ones have 0.15 to 0.4 of it, and some lie between.", "The hybrid's gaps of these glasses can miss those of real films by about 2 eV either way. Silica's is 9.9 eV against a measured 8.9 (Afanas'ev and Stesmans, 2000)."], "percent_of_stacks_with_a_gap": 100.0, "channel_gap_ev": 0.743, "values": {"electron_barrier_ev": 3.024, "hole_barrier_ev": 2.449, "insulator_gap_ev": 6.216, "density_g_cm3": 8.178, "optical_permittivity": 4.008}, "standard_errors_of_sampling": {"electron_barrier_ev": 0.121, "hole_barrier_ev": 0.093, "insulator_gap_ev": 0.122, "density_g_cm3": 0.062, "optical_permittivity": 0.033}, "standard_deviation_between_stacks_ev": 0.218, "with_the_glass_edges_from": {"r2scan": {"electron_barrier_ev": 2.414, "hole_barrier_ev": 1.416}, "hse06": {"electron_barrier_ev": 2.815, "hole_barrier_ev": 2.104}, "dielectric_dependent_pbe0_at_rest": {"electron_barrier_ev": 3.158, "hole_barrier_ev": 2.524}}, "partly_crystallised_but_counted_with_the_rest": {"stacks": "0 of 10", "cells_of_the_glass": "0 of 6"}, "definitions": "The barrier for holes is the channel's valence edge less the insulator's, and that for electrons is the insulator's conduction edge less the channel's. By our own rule, the glass's valence edge passes over one filled level for every 20 anions, which in oxides usually puts it 0.2 to 0.7 eV under the highest, and with nitrogen can put it further. Its conduction edge passes over up to as many empty levels that are spread over fewer than ten atoms.", "run_times": ["r²SCAN and HSE06 on the channel's crystal in our DFT code (8 atoms): 118 s on 16 vCPUs (AMD EPYC).", "melt, quench and vibrations of the glass with PET-MAD, 6 runs (87 atoms): 775 to 842 s each on 4 vCPUs (Intel Xeon).", "r²SCAN relaxation of the glass in our DFT code, 6 runs (87 atoms): 113 to 552 s each on 16 vCPUs (AMD EPYC, Intel Xeon).", "levels of the glass in our DFT code, once with HSE06 and twice with dielectric-dependent PBE0, 6 runs (87 atoms): 281 to 565 s each on 16 vCPUs (AMD EPYC).", "melt and quench of the insulator on the channel with PET-MAD, 10 runs (245 atoms): 1,143 to 1,489 s each on 16 vCPUs (AMD EPYC).", "r²SCAN relaxation of the stack in our DFT code, 10 runs (245 atoms): 342 to 859 s each on 16 vCPUs (AMD EPYC, Intel Xeon)."]}